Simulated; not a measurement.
{"material": "amorphous SiO₂/largely crystalline HfO₂ with an oxide layer of 75% Ca and 25% Ti", "family": "dipole layers between amorphous silica and largely crystalline hafnia", "design": {"dopant": "Ti", "codopant": "Ca", "share": 75}, "added_cations_1e14_per_cm2": {"Ca": 5.44, "Ti": 1.81}, "method": "Learned potentials made this structure. NEP89 quenched the two films, and PET-MAD relaxed them, and then, with every mass set to 25 u, melted the middle of the stack at 5000 K, held it at 3200 K for 4.5 ps, cooled it to 1400 K in 9 ps and then to 100 K, and relaxed it. r²SCAN at 500 eV (PAW, Γ point, dipole correction) then relaxed it for up to 12 steps, towards 0.12 eV/Å. Atoms tagged 0 stayed where the potentials put them, and those tagged 2 moved as one body. The undoped stacks' and crystalline oxides' values were calculated beforehand in the DFT code, with the same PAW files. A threshold shift is the vacuum step of a blank, which is the same stack with a layer of HfO₂, less this stack's.", "check_against_measurements": "This method missed its check: for six elements, differences between mean shifts were 0.32 V off, where 0.25 was allowed and predicting no change gives 0.44. That supports a large change's direction, and not its size. The other quantities are unchecked. No measured shift was compared for Ca. Measured with Ti alone, in other stacks: about +0.25 V for 1 nm of its oxide (Maeng et al., Applied Physics Letters 96, 082905, 2010).", "limits": "There is no silicon channel, gate metal or fixed charge, and the layer was put at the interface by hand. The potentials have no explicit long-range electrostatics. PET-MAD's energies favour large dipoles more than r²SCAN's do, so it probably exaggerates differences between layers. The slab's free faces can set its gap. The melt's height is fixed by an assumed volume for each oxide, which the added thickness mostly repeats.", "note": "This is one small glass. Its step scatters from glass to glass by 0.6 to 1.2 V, depending on the layer, so only the mean of many is a prediction. A state's shares are as the DFT code divides it among the atoms, and another division would give other shares.", "zero_of_the_shifts": "The blank only adds HfO₂ to HfO₂, which should shift nothing, yet its vacuum step lies 0.26 ± 0.05 V from that of the stack with no layer, for an unknown cause. So the zero of these shifts is unsure by about that much, and those from the blank were mostly more negative than the measured ones.", "threshold_shift_of_all_cells_V": {"mean": -0.563, "standard_error": 0.072, "cells": 128, "mean_from_the_stack_with_no_layer": -0.298}, "r2SCAN": {"vacuum_step_hafnia_less_silica_eV": -0.084, "slab_gap_eV": 3.409, "highest_filled_state_shares": {"O": 0.95, "Si": 0.0, "Hf": 0.05, "Ca": 0.0, "Ti": 0.0}, "lowest_empty_state_shares": {"O": 0.19, "Si": 0.02, "Hf": 0.01, "Ca": 0.0, "Ti": 0.78}, "threshold_shift_V": -1.299, "largest_force_left_eV_per_angstrom": 0.108, "dopants": {"Ca": {"effective_coordination_number": 4.68, "oxygen_bond_angstrom": 2.342, "share_of_its_oxygens_on_Si": 0.58, "share_of_its_oxygens_on_Hf": 0.65}, "Ti": {"effective_coordination_number": 3.54, "oxygen_bond_angstrom": 1.837, "share_of_its_oxygens_on_Si": 0.62, "share_of_its_oxygens_on_Hf": 0.38}}, "Si_O_Si_bridges": 40, "oxygens_on_one_Si": 17, "O_O_bonds": 0}, "structure_from_the_learned_potentials": {"cell_angstrom": [10.5, 10.5, 29.0], "elements": "O O O O O O O O Si O Si O O O Si O Si O O Si O Si O O Si Si Si O O O Si O O O Si O Si O O O Si O O O O O O O O Si Si Si Si O Si O O O O Si O O Si O Si O Si O O O Si Si Hf O O Hf Hf O O O O Hf O O O O O Hf O Hf O O O O Hf O O Hf O Hf O Hf O O O O O O Hf O O O O Hf Hf Hf O Hf O O Hf O O O Hf O Hf O O O Hf Hf O O Hf O Hf O O O Hf O Hf O O O Ca Ca Ti Ca Ca O O O O Ca Ti O Ca O O O", "tags": "001010101101101100101000000111100101010101101000101000101111001110101011212122221212212111121121211212122211222212112122112122122122112111121211111111111111111111", "positions_angstrom": [[5.346, 7.885, 5.678], [6.791, 5.822, 6.079], [7.681, 2.039, 10.503], [0.037, 2.566, 6.894], [4.108, 6.245, 13.606], [3.437, 4.273, 8.313], [8.314, 6.438, 12.096], [1.665, 0.792, 5.926], [3.286, 0.701, 15.856], [8.745, 0.934, 12.395], [1.586, 2.216, 6.688], [7.219, 5.001, 10.079], [2.126, 8.722, 11.729], [2.336, 8.826, 7.424], [7.602, 0.6, 9.75], [1.781, 3.221, 10.178], [7.77, 0.373, 6.527], [4.191, 5.452, 6.054], [7.27, 7.783, 15.537], [1.474, 7.513, 7.901], [3.39, 9.855, 14.878], [8.383, 5.905, 6.348], [7.542, 0.557, 8.122], [5.347, 9.317, 7.874], [9.937, 8.491, 6.138], [5.214, 8.133, 8.989], [2.143, 9.734, 6.063], [0.374, 6.77, 11.859], [6.735, 6.502, 17.671], [3.389, 1.153, 12.129], [9.618, 10.335, 11.5], [5.153, 6.782, 8.074], [8.458, 3.424, 8.213], [8.987, 10.288, 10.012], [2.932, 2.97, 9.128], [4.113, 3.87, 12.151], [5.375, 6.476, 6.477], [9.371, 8.88, 12.158], [8.534, 5.994, 7.973], [4.36, 8.794, 10.243], [9.028, 3.075, 6.715], [5.866, 8.555, 12.699], [9.573, 4.782, 10.339], [8.937, 9.77, 6.228], [2.769, 6.031, 11.44], [9.098, 7.178, 5.601], [3.725, 9.862, 5.622], [1.899, 6.135, 7.121], [6.442, 10.326, 10.645], [8.52, 4.809, 9.084], [5.874, 8.878, 11.129], [2.922, 4.879, 6.882], [5.168, 9.394, 6.246], [10.449, 7.977, 7.592], [7.494, 2.201, 12.262], [0.84, 8.941, 5.359], [6.494, 7.853, 10.002], [2.473, 1.875, 15.119], [0.899, 8.066, 16.271], [1.767, 7.279, 11.158], [6.382, 10.398, 5.813], [2.355, 1.893, 8.074], [3.286, 5.156, 12.708], [4.204, 2.278, 9.95], [6.295, 7.872, 16.874], [8.192, 1.866, 6.019], [4.349, 2.341, 11.62], [2.261, 3.598, 6.09], [1.657, 7.379, 9.498], [8.988, 4.465, 5.864], [9.574, 7.341, 12.616], [8.216, 5.032, 11.363], [3.937, 2.446, 23.216], [2.565, 10.437, 17.097], [2.648, 4.199, 23.586], [9.191, 1.219, 14.649], [1.272, 4.198, 22.116], [0.15, 9.449, 21.819], [7.929, 5.942, 21.625], [7.924, 9.443, 21.625], [10.448, 10.112, 14.429], [3.934, 9.446, 23.217], [7.945, 10.2, 15.064], [5.403, 5.947, 21.818], [5.088, 7.696, 23.637], [9.162, 7.685, 19.758], [2.676, 9.447, 21.633], [7.975, 2.357, 19.479], [4.512, 2.86, 18.656], [0.172, 7.567, 18.353], [6.635, 0.663, 19.916], [7.894, 7.695, 23.578], [1.656, 2.486, 17.887], [3.907, 0.495, 19.432], [1.271, 7.699, 22.118], [6.646, 7.7, 20.024], [2.643, 0.697, 23.588], [2.481, 9.543, 19.507], [7.07, 2.179, 17.771], [3.94, 5.946, 23.214], [1.437, 0.851, 20.011], [6.523, 4.198, 22.111], [9.785, 2.919, 18.9], [10.334, 7.699, 23.641], [5.09, 4.197, 23.638], [2.646, 7.699, 23.589], [3.408, 8.203, 18.267], [6.606, 5.646, 14.233], [9.182, 9.446, 23.209], [2.68, 5.95, 21.632], [0.152, 2.449, 21.82], [5.398, 9.449, 21.821], [7.103, 4.236, 19.915], [9.184, 2.448, 23.209], [7.89, 9.282, 19.32], [5.441, 1.157, 18.191], [5.086, 0.698, 23.64], [2.836, 2.387, 19.539], [7.892, 0.699, 23.574], [10.333, 0.698, 23.638], [2.829, 8.478, 16.413], [6.357, 9.256, 17.765], [7.895, 4.2, 23.587], [9.006, 8.643, 17.472], [6.516, 0.698, 22.108], [7.926, 2.456, 21.626], [0.166, 1.009, 18.222], [0.155, 5.95, 21.825], [10.337, 4.196, 23.64], [9.883, 1.349, 16.475], [1.269, 0.698, 22.116], [9.184, 5.946, 23.212], [0.14, 2.502, 13.718], [9.534, 7.186, 14.228], [6.518, 7.698, 22.108], [1.509, 7.712, 20.026], [7.796, 6.097, 19.436], [9.048, 0.481, 19.304], [2.085, 4.536, 13.632], [2.678, 2.444, 21.634], [9.327, 8.798, 15.486], [5.4, 2.449, 21.82], [0.562, 4.299, 18.07], [1.536, 6.04, 17.928], [0.339, 4.172, 16.019], [5.838, 1.969, 12.209], [5.974, 0.386, 14.26], [3.133, 6.126, 19.458], [1.32, 3.331, 14.769], [0.118, 2.857, 11.409], [1.836, 10.415, 13.272], [7.472, 2.117, 13.977], [8.198, 3.732, 12.294], [1.75, 4.158, 19.888], [0.728, 9.537, 18.481], [8.252, 5.612, 15.778], [5.678, 7.042, 14.166], [4.855, 7.662, 15.984], [2.615, 10.445, 10.302], [9.398, 5.656, 18.117], [0.583, 0.478, 11.381], [4.82, 1.073, 16.2]]}, "structure_after_r2SCAN": {"cell_angstrom": [10.5, 10.5, 29.0], "elements": "O O O O O O O O Si O Si O O O Si O Si O O Si O Si O O Si Si Si O O O Si O O O Si O Si O O O Si O O O O O O O O Si Si Si Si O Si O O O O Si O O Si O Si O Si O O O Si Si Hf O O Hf Hf O O O O Hf O O O O O Hf O Hf O O O O Hf O O Hf O Hf O Hf O O O O O O Hf O O O O Hf Hf Hf O Hf O O Hf O O O Hf O Hf O O O Hf Hf O O Hf O Hf O O O Hf O Hf O O O Ca Ca Ti Ca Ca O O O O Ca Ti O Ca O O O", "tags": "001010101101101100101000000111100101010101101000101000101111001110101011212122221212212111121121211212122211222212112122112122122122112111121211111111111111111111", "positions_angstrom": [[5.346, 7.885, 5.678], [6.791, 5.822, 6.079], [7.727, 2.058, 10.46], [0.037, 2.566, 6.894], [4.342, 6.226, 13.49], [3.437, 4.273, 8.313], [8.335, 6.474, 12.107], [1.665, 0.792, 5.926], [3.453, 0.976, 15.734], [8.841, 1.025, 12.341], [1.586, 2.216, 6.688], [7.224, 5.037, 10.072], [2.169, 8.706, 11.749], [2.336, 8.826, 7.424], [7.636, 0.608, 9.74], [1.779, 3.234, 10.16], [7.77, 0.373, 6.527], [4.191, 5.452, 6.054], [7.404, 8.142, 15.274], [1.474, 7.513, 7.901], [3.688, 10.059, 14.853], [8.383, 5.905, 6.348], [7.542, 0.557, 8.122], [5.347, 9.317, 7.874], [9.937, 8.491, 6.138], [5.214, 8.133, 8.989], [2.143, 9.734, 6.063], [0.362, 6.807, 11.763], [7.058, 6.824, 17.463], [3.444, 1.102, 11.988], [9.679, 10.36, 11.494], [5.153, 6.782, 8.074], [8.458, 3.424, 8.213], [9.024, 10.305, 10.009], [2.932, 2.97, 9.128], [4.087, 3.842, 12.108], [5.375, 6.476, 6.477], [9.347, 8.925, 12.168], [8.534, 5.994, 7.973], [4.386, 8.79, 10.251], [9.028, 3.075, 6.715], [5.973, 8.595, 12.665], [9.58, 4.816, 10.324], [8.937, 9.77, 6.228], [2.77, 6.016, 11.485], [9.098, 7.178, 5.601], [3.725, 9.862, 5.622], [1.899, 6.135, 7.121], [6.466, 10.351, 10.614], [8.52, 4.809, 9.084], [5.919, 8.903, 11.104], [2.922, 4.879, 6.882], [5.168, 9.394, 6.246], [10.449, 7.977, 7.592], [7.493, 2.236, 12.205], [0.84, 8.941, 5.359], [6.527, 7.883, 9.962], [2.565, 1.971, 14.853], [1.064, 8.505, 16.084], [1.806, 7.273, 11.16], [6.382, 10.398, 5.813], [2.355, 1.893, 8.074], [3.362, 5.153, 12.741], [4.234, 2.31, 9.89], [6.526, 8.159, 16.676], [8.192, 1.866, 6.019], [4.372, 2.337, 11.558], [2.261, 3.598, 6.09], [1.71, 7.394, 9.491], [8.988, 4.465, 5.864], [9.613, 7.381, 12.584], [8.227, 5.078, 11.356], [4.242, 2.966, 22.974], [2.673, 10.776, 16.973], [2.953, 4.719, 23.344], [9.337, 1.458, 14.508], [1.576, 4.718, 21.875], [0.454, 9.968, 21.578], [8.234, 6.461, 21.384], [8.228, 9.963, 21.383], [10.516, 10.348, 14.209], [4.239, 9.966, 22.975], [8.214, 10.555, 15.323], [5.707, 6.467, 21.577], [5.393, 8.216, 23.396], [9.426, 8.203, 19.608], [2.98, 9.966, 21.392], [8.317, 2.848, 19.228], [4.788, 3.52, 18.499], [0.418, 8.03, 18.217], [6.915, 1.215, 19.633], [8.198, 8.215, 23.336], [2.013, 3.046, 17.569], [4.16, 1.068, 19.126], [1.576, 8.219, 21.876], [6.906, 8.176, 19.78], [2.948, 1.216, 23.346], [2.744, 10.064, 19.246], [7.367, 2.822, 17.524], [4.244, 6.466, 22.972], [1.705, 1.396, 19.723], [6.828, 4.718, 21.87], [10.142, 3.355, 18.628], [10.639, 8.219, 23.4], [5.395, 4.717, 23.397], [2.95, 8.219, 23.348], [3.736, 8.686, 18.117], [6.822, 5.734, 14.361], [9.487, 9.966, 22.967], [2.984, 6.47, 21.391], [0.457, 2.968, 21.578], [5.703, 9.968, 21.58], [7.432, 4.717, 19.703], [9.489, 2.967, 22.968], [8.123, 9.747, 19.031], [5.696, 1.856, 17.994], [5.39, 1.217, 23.399], [3.097, 2.937, 19.304], [8.197, 1.219, 23.332], [10.637, 1.217, 23.396], [3.04, 8.687, 16.308], [6.598, 9.552, 17.514], [8.2, 4.719, 23.345], [9.216, 8.944, 17.298], [6.82, 1.218, 21.867], [8.231, 2.975, 21.384], [0.501, 1.49, 17.925], [0.46, 6.469, 21.583], [10.642, 4.716, 23.398], [10.486, 1.973, 16.061], [1.574, 1.218, 21.874], [9.489, 6.465, 22.97], [0.153, 2.865, 13.555], [9.697, 7.275, 14.188], [6.823, 8.218, 21.866], [1.822, 8.199, 19.797], [8.091, 6.583, 19.259], [9.275, 0.958, 18.816], [2.26, 4.628, 13.813], [2.982, 2.964, 21.393], [9.515, 9.004, 15.335], [5.704, 2.968, 21.579], [0.879, 4.824, 17.834], [1.907, 6.577, 17.616], [0.332, 4.634, 15.874], [5.862, 2.002, 12.12], [6.19, 0.324, 14.41], [3.466, 6.619, 19.242], [1.272, 3.432, 14.825], [0.072, 2.834, 11.3], [2.009, 10.471, 13.248], [7.487, 2.13, 13.895], [8.177, 3.769, 12.25], [2.02, 4.693, 19.655], [0.904, 9.992, 18.354], [8.576, 5.738, 15.771], [5.842, 7.074, 14.122], [5.045, 7.806, 15.883], [2.621, 10.397, 10.251], [9.748, 6.123, 18.041], [0.652, 0.464, 11.342], [4.957, 1.452, 16.104]]}, "run_times": ["melt and quench of 2 cells with the learned potential PET-MAD, 64 runs (162 atoms): 3,599 to 6,695 s each on 4 vCPUs (AMD EPYC, Intel Xeon).", "r²SCAN relaxation, 128 runs (162 atoms): 122 to 796 s each on 16 vCPUs (AMD EPYC, Intel Xeon).", "HSE06 single point, 4 runs (162 atoms): 448 to 781 s each on 16 vCPUs (AMD EPYC, Intel Xeon)."]}